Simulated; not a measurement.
{"formula": "Ni3Sn4", "space_group": "R-3m", "property": "surface energy and work function", "of": {"face": "(1 0 -1 1)", "termination": "Sn, with Sn at 0.62 Å and Ni at 1.00 Å beneath it as cut"}, "method": {"name": "r²SCAN on a slab", "program": "dft", "known_error": "In our r²SCAN tests, work functions were 0.2 eV too low on average and up to 0.7 (37 faces of 16 crystals), and five elements' mean surface energies within 21% of measurement; compounds' are untested."}, "notes": ["The slab has no spin, so any moment that Ni would take up at the face is left out.", "The surface stress is rough: in our test on one face of a metal, it went from 0.8 to 1.9 N/m with the mesh and the thickness.", "The cut breaks 19.3 Sn–Sn (2.99 to 3.37 Å) and 16.6 Ni–Sn (2.56 to 2.70 Å) bonds per nm², for the two new faces together.", "The slab is bare and stoichiometric. A learned potential (PET-OMat) chose its cut and starting positions, from which r²SCAN relaxed it. A reconstruction may have been missed, and no other thickness was tried.", "The values leave out spin–orbit coupling.", "The remaining notes are on the crystal's structure and ground state.", "r²SCAN puts grey tin, the reference for Sn, about 0.1 eV per atom too far below white tin, the metal (against the real difference in Mehl et al., arXiv:2010.07168). So a metal's formation energy can be about 0.1 eV too high for each Sn atom, as our fit to measured intermetallics also finds, with a wide scatter. That changes its energy above the hull only where elemental Sn is a competing phase."], "caution": "The crystal's structure or ground state is in some doubt; see the notes after the results.", "values": {"surface_energy_J_per_m2": 1.02, "work_function_eV": 4.47, "tensile_surface_stress_averaged_over_directions_N_per_m": 0.6, "outer_atoms_move_out_from_slab_middle_A": {"Sn": -0.35}}, "structure": {"cell": {"a": 4.1, "c": 26.272}, "sites": [["Ni", "3a", 0, 0, 0], ["Ni", "6c", 0, 0, 0.0951], ["Sn", "6c", 0, 0, 0.2014], ["Sn", "6c", 0, 0, 0.3789]], "relaxed_in": "r²SCAN", "starting_structure": "a calculated one from the Alexandria database", "slab": {"atoms": 28, "thickness_A": 14.1, "surface_cell": {"a": 4.1, "b": 9.07, "gamma": 103.1}}}, "ground_state": {"method": "r²SCAN", "program": "dft", "energy_above_hull_meV_per_atom": 12, "magnetic_order": "none"}, "notes_on_the_results": {"notes": ["The remaining notes are on the crystal's structure and ground state.", "Another structure of this formula, a measured one (COD 2106093) in space group C2/m, lies 5 meV per atom below the crystal."]}, "run_times": {"this_property": ["The learned potential PET-OMat, first guess at the structure, which DFT may not use (7 atoms): 9 s on 4 vCPUs (AMD EPYC).", "The learned potential PET-OMat, screening and relaxations of candidate slabs, 4 runs (at most 112 atoms): from 21 s (1 face) to 3.1 min (13 faces) on 16 vCPUs, summing to 4.8 min.", "r²SCAN relaxation in a fixed cell, 3 runs (cell with vacuum): from 11 s (14 atoms, 81 k-points, 4 steps) to 70 s (28 atoms, 36 k-points, 5 steps) on 16 vCPUs (AMD EPYC), summing to 2.1 min.", "r²SCAN single point, 4 runs: from 26 s (14 atoms, 196 k-points, cell with vacuum) to 84 s (7 atoms, 1,596 k-points) on 4 vCPUs (AMD EPYC), summing to 4.0 min.", "r²SCAN single point, 2 runs (28 atoms, 84 k-points, cell with vacuum): 71 to 72 s each on 16 vCPUs (AMD EPYC).", "Together these used 2.8 vCPU-hours.", "These runs were for 3 cuts of its faces together."]}}